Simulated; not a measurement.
{"material": "amorphous SiO₂/largely crystalline HfO₂ with an oxide layer of 50% Ce and 50% Ga", "family": "dipole layers between amorphous silica and largely crystalline hafnia", "design": {"dopant": "Ce", "codopant": "Ga", "share": 50}, "added_cations_1e14_per_cm2": {"Ce": 3.63, "Ga": 3.63}, "method": "Learned potentials made this structure. NEP89 quenched the two films, and PET-MAD relaxed them, and then, with every mass set to 25 u, melted the middle of the stack at 5000 K, held it at 3200 K for 4.5 ps, cooled it to 1400 K in 9 ps and then to 100 K, and relaxed it. r²SCAN at 500 eV (PAW, Γ point, dipole correction) then relaxed it for up to 12 steps, towards 0.12 eV/Å. Atoms tagged 0 stayed where the potentials put them, and those tagged 2 moved as one body. The undoped stacks' and crystalline oxides' values were calculated beforehand in the DFT code, with the same PAW files. A threshold shift is the vacuum step of a blank, which is the same stack with a layer of HfO₂, less this stack's.", "check_against_measurements": "This method missed its check: for six elements, differences between mean shifts were 0.32 V off, where 0.25 was allowed and predicting no change gives 0.44. That supports a large change's direction, and not its size. The other quantities are unchecked. No measured shift was compared for Ce. No measured shift was compared for Ga.", "limits": "There is no silicon channel, gate metal or fixed charge, and the layer was put at the interface by hand. The potentials have no explicit long-range electrostatics. PET-MAD's energies favour large dipoles more than r²SCAN's do, so it probably exaggerates differences between layers. The slab's free faces can set its gap. The melt's height is fixed by an assumed volume for each oxide, which the added thickness mostly repeats.", "note": "This is one small glass. Its step scatters from glass to glass by 0.6 to 1.2 V, depending on the layer, so only the mean of many is a prediction. A state's shares are as the DFT code divides it among the atoms, and another division would give other shares.", "zero_of_the_shifts": "The blank only adds HfO₂ to HfO₂, which should shift nothing, yet its vacuum step lies 0.26 ± 0.05 V from that of the stack with no layer, for an unknown cause. So the zero of these shifts is unsure by about that much, and those from the blank were mostly more negative than the measured ones. This layer's mean shift is negative from the blank and positive from the stack with no layer, so the calculation doesn't show which way it moves a threshold.", "threshold_shift_of_all_cells_V": {"mean": -0.253, "standard_error": 0.059, "cells": 126, "mean_from_the_stack_with_no_layer": 0.024}, "r2SCAN": {"vacuum_step_hafnia_less_silica_eV": -0.659, "slab_gap_eV": 1.267, "highest_filled_state_shares": {"O": 0.95, "Si": 0.0, "Hf": 0.04, "Ce": 0.0, "Ga": 0.01}, "lowest_empty_state_shares": {"O": 0.03, "Si": 0.0, "Hf": 0.0, "Ce": 0.96, "Ga": 0.0}, "threshold_shift_V": -0.964, "largest_force_left_eV_per_angstrom": 1.135, "dopants": {"Ce": {"effective_coordination_number": 4.34, "oxygen_bond_angstrom": 2.194, "share_of_its_oxygens_on_Si": 0.44, "share_of_its_oxygens_on_Hf": 0.67}, "Ga": {"effective_coordination_number": 4.39, "oxygen_bond_angstrom": 1.88, "share_of_its_oxygens_on_Si": 0.31, "share_of_its_oxygens_on_Hf": 0.62}}, "Si_O_Si_bridges": 40, "oxygens_on_one_Si": 16, "O_O_bonds": 0}, "structure_from_the_learned_potentials": {"cell_angstrom": [10.5, 10.5, 29.0], "elements": "O Si O Si O O O Si Si Si Si O O O O O O O Si O O O O O O O O Si Si O O O Si Si Si Si O O O O O Si O Si Si O O Si O O O Si Si Si O O Si O O O O O O O O O O Si Si O O Si O O O O Hf O Hf O Hf O O O O O O O Hf O O O O Hf O Hf Hf Hf Hf Hf O O O O O O O O Hf Hf O O O O O O O O Hf Hf O O Hf O Hf O O Hf O Hf O Hf O O Hf O Hf O Hf Hf O Hf O O Ce O O O O Ce O O O Ga Ga O O O O O Ce Ga Ce O O Ga", "tags": "1110001101110111100011001101110100101100111100011110000000010000010000011221121111111212211212212211222212111121112221121222222221121121221211221111111111111111111111", "positions_angstrom": [[8.177, 7.084, 11.709], [2.534, 1.267, 11.874], [7.354, 2.255, 10.456], [8.991, 2.382, 6.448], [5.299, 9.043, 7.347], [9.316, 6.219, 5.362], [0.114, 8.02, 18.009], [8.96, 2.07, 10.999], [4.609, 7.704, 7.93], [8.952, 4.729, 15.544], [6.376, 4.285, 13.93], [2.074, 0.103, 10.767], [9.418, 9.768, 7.71], [8.958, 1.82, 12.598], [7.246, 5.332, 9.989], [2.991, 6.718, 11.385], [4.264, 5.196, 9.685], [3.86, 3.095, 8.236], [1.38, 1.75, 6.807], [6.755, 5.609, 5.355], [6.84, 6.526, 16.397], [4.598, 7.768, 9.53], [10.026, 8.776, 5.361], [5.055, 3.831, 6.096], [7.236, 4.766, 12.611], [9.13, 0.898, 9.822], [8.08, 2.36, 7.802], [4.341, 6.564, 10.58], [0.288, 4.62, 10.399], [4.377, 7.672, 15.204], [10.437, 7.407, 7.56], [9.973, 3.241, 10.572], [5.292, 5.45, 6.028], [2.692, 6.386, 6.379], [2.718, 0.993, 9.521], [8.342, 5.941, 8.988], [5.589, 6.534, 11.613], [9.838, 5.624, 9.573], [0.071, 2.704, 6.721], [8.96, 0.892, 5.744], [1.772, 4.374, 9.742], [8.592, 0.097, 15.889], [0.487, 5.252, 11.907], [9.053, 8.513, 11.598], [9.948, 10.167, 6.212], [8.339, 5.241, 7.547], [8.464, 3.611, 5.529], [7.735, 1.38, 9.065], [5.388, 5.472, 14.365], [10.162, 8.27, 12.752], [7.478, 4.066, 15.143], [4.161, 2.634, 6.713], [5.199, 0.071, 7.862], [8.218, 5.172, 5.928], [0.951, 0.298, 6.209], [2.693, 2.35, 6.042], [10.4, 7.28, 5.929], [2.547, 5.174, 7.472], [3.906, 0.121, 8.841], [9.891, 8.683, 10.156], [8.208, 7.57, 8.829], [5.4, 6.366, 7.395], [3.919, 6.022, 5.345], [6.625, 0.3, 8.57], [1.715, 1.569, 8.371], [3.189, 2.153, 10.613], [4.995, 1.237, 6.736], [9.597, 8.398, 8.56], [3.162, 4.442, 8.8], [3.12, 7.67, 7.273], [1.366, 6.71, 5.527], [7.079, 5.922, 11.489], [7.557, 1.222, 15.24], [1.979, 9.702, 23.651], [1.98, 6.204, 23.655], [5.788, 9.731, 14.114], [1.577, 6.49, 18.309], [1.978, 2.702, 23.651], [3.358, 5.866, 15.1], [5.177, 8.58, 17.762], [4.545, 1.065, 19.484], [0.381, 6.176, 20.0], [3.622, 1.052, 13.051], [0.324, 9.813, 19.932], [6.045, 0.756, 18.11], [4.384, 4.455, 21.642], [5.641, 2.861, 13.722], [9.634, 4.46, 21.64], [3.13, 7.953, 23.227], [5.401, 9.655, 20.042], [7.578, 7.878, 18.5], [9.638, 7.952, 21.642], [7.953, 9.133, 15.8], [3.126, 0.953, 23.224], [6.905, 0.955, 21.838], [0.063, 1.932, 14.188], [0.544, 9.702, 22.122], [5.795, 6.204, 22.126], [1.443, 9.75, 18.087], [9.296, 7.982, 19.544], [9.631, 0.959, 21.639], [1.659, 4.455, 21.837], [9.67, 9.706, 23.59], [9.668, 2.707, 23.591], [5.658, 2.687, 20.055], [9.672, 6.204, 23.597], [1.763, 2.073, 15.37], [8.313, 9.91, 19.646], [3.619, 2.564, 14.496], [9.786, 4.372, 19.381], [6.909, 4.456, 21.836], [2.128, 9.484, 16.235], [9.975, 0.29, 15.073], [0.925, 4.395, 18.036], [4.38, 0.954, 21.641], [7.231, 6.204, 23.654], [4.421, 9.705, 23.599], [9.186, 6.11, 14.699], [4.712, 4.432, 19.463], [8.376, 0.955, 23.223], [0.758, 1.214, 17.986], [4.421, 6.202, 23.595], [8.38, 7.953, 23.225], [1.664, 7.954, 21.835], [3.127, 4.452, 23.225], [7.228, 2.706, 23.652], [6.911, 7.953, 21.837], [5.791, 2.705, 22.125], [7.23, 9.703, 23.652], [9.641, 1.036, 19.387], [2.17, 6.478, 16.501], [5.792, 9.703, 22.126], [5.648, 6.245, 20.0], [8.473, 5.92, 19.538], [0.541, 2.705, 22.122], [3.14, 4.303, 13.467], [8.378, 4.455, 23.225], [1.655, 0.954, 21.835], [2.01, 2.857, 17.344], [0.543, 6.205, 22.126], [0.253, 2.692, 20.088], [4.405, 7.8, 19.446], [4.386, 7.96, 21.644], [4.418, 2.704, 23.594], [6.58, 7.628, 14.856], [8.826, 4.794, 17.181], [3.447, 2.839, 18.784], [3.32, 3.998, 16.119], [1.743, 6.44, 13.925], [7.123, 2.531, 17.28], [8.705, 0.711, 17.41], [2.511, 8.233, 19.026], [10.014, 3.605, 15.084], [2.245, 5.452, 12.402], [7.326, 5.995, 18.082], [6.143, 4.442, 18.037], [1.259, 1.922, 12.611], [8.46, 2.766, 18.994], [7.986, 9.68, 12.015], [4.494, 1.415, 15.871], [6.771, 0.677, 13.152], [6.768, 9.538, 18.598], [4.123, 9.809, 16.102], [3.242, 0.17, 18.314], [3.378, 5.884, 19.021], [10.488, 6.727, 13.578]]}, "structure_after_r2SCAN": {"cell_angstrom": [10.5, 10.5, 29.0], "elements": "O Si O Si O O O Si Si Si Si O O O O O O O Si O O O O O O O O Si Si O O O Si Si Si Si O O O O O Si O Si Si O O Si O O O Si Si Si O O Si O O O O O O O O O O Si Si O O Si O O O O Hf O Hf O Hf O O O O O O O Hf O O O O Hf O Hf Hf Hf Hf Hf O O O O O O O O Hf Hf O O O O O O O O Hf Hf O O Hf O Hf O O Hf O Hf O Hf O O Hf O Hf O Hf Hf O Hf O O Ce O O O O Ce O O O Ga Ga O O O O O Ce Ga Ce O O Ga", "tags": "1110001101110111100011001101110100101100111100011110000000010000010000011221121111111212211212212211222212111121112221121222222221121121221211221111111111111111111111", "positions_angstrom": [[8.185, 7.105, 11.656], [2.643, 1.234, 11.822], [7.409, 2.194, 10.477], [8.991, 2.382, 6.448], [5.299, 9.043, 7.347], [9.316, 6.219, 5.362], [0.445, 7.984, 17.784], [9.037, 2.027, 10.956], [4.609, 7.704, 7.93], [9.194, 4.633, 15.42], [6.589, 4.215, 13.872], [2.094, 0.099, 10.738], [9.418, 9.768, 7.71], [9.107, 1.758, 12.543], [7.222, 5.336, 9.957], [2.994, 6.734, 11.326], [4.276, 5.193, 9.669], [3.86, 3.095, 8.236], [1.38, 1.75, 6.807], [6.755, 5.609, 5.355], [7.33, 6.447, 16.405], [4.653, 7.763, 9.53], [10.026, 8.776, 5.361], [5.055, 3.831, 6.096], [7.384, 4.78, 12.554], [9.191, 0.892, 9.749], [8.08, 2.36, 7.802], [4.371, 6.554, 10.569], [0.296, 4.617, 10.384], [4.673, 7.646, 14.922], [10.437, 7.407, 7.56], [10.003, 3.234, 10.536], [5.292, 5.45, 6.028], [2.692, 6.386, 6.379], [2.726, 0.992, 9.496], [8.342, 5.941, 8.988], [5.597, 6.498, 11.635], [9.835, 5.628, 9.587], [0.071, 2.704, 6.721], [8.96, 0.892, 5.744], [1.79, 4.37, 9.755], [8.737, 0.204, 15.858], [0.535, 5.242, 11.894], [9.136, 8.476, 11.568], [9.948, 10.167, 6.212], [8.339, 5.241, 7.547], [8.464, 3.611, 5.529], [7.76, 1.361, 9.052], [5.652, 5.386, 14.431], [10.218, 8.19, 12.728], [7.736, 3.957, 15.022], [4.161, 2.634, 6.713], [5.199, 0.071, 7.862], [8.218, 5.172, 5.928], [0.951, 0.298, 6.209], [2.693, 2.35, 6.042], [10.4, 7.28, 5.929], [2.547, 5.174, 7.472], [3.906, 0.121, 8.841], [9.969, 8.646, 10.132], [8.208, 7.57, 8.829], [5.4, 6.366, 7.395], [3.919, 6.022, 5.345], [6.625, 0.3, 8.57], [1.715, 1.569, 8.371], [3.271, 2.129, 10.566], [4.995, 1.237, 6.736], [9.597, 8.398, 8.56], [3.162, 4.442, 8.8], [3.12, 7.67, 7.273], [1.366, 6.71, 5.527], [7.099, 5.934, 11.46], [7.71, 1.219, 15.074], [2.379, 9.684, 23.402], [2.38, 6.186, 23.406], [6.123, 9.705, 14.132], [1.938, 6.495, 18.134], [2.378, 2.684, 23.402], [3.616, 5.857, 14.936], [5.519, 8.569, 17.416], [4.901, 0.999, 19.233], [0.744, 6.162, 19.778], [3.75, 0.962, 12.955], [0.672, 9.784, 19.71], [6.342, 0.798, 17.857], [4.784, 4.436, 21.392], [5.834, 2.826, 13.562], [10.034, 4.442, 21.391], [3.53, 7.935, 22.978], [5.776, 9.635, 19.762], [7.726, 7.856, 18.614], [10.038, 7.934, 21.393], [8.021, 9.317, 16.25], [3.527, 0.934, 22.975], [7.305, 0.937, 21.589], [0.239, 1.87, 14.104], [0.944, 9.684, 21.873], [6.195, 6.186, 21.877], [1.752, 9.726, 17.863], [9.649, 8.012, 19.344], [10.031, 0.941, 21.39], [2.059, 4.436, 21.588], [10.071, 9.688, 23.341], [10.069, 2.688, 23.342], [5.982, 2.662, 19.786], [10.072, 6.186, 23.348], [1.962, 2.004, 15.225], [8.703, 9.943, 19.224], [3.788, 2.56, 14.332], [10.15, 4.356, 19.174], [7.309, 4.437, 21.586], [2.333, 9.516, 15.974], [10.072, 0.224, 14.987], [1.257, 4.439, 17.775], [4.781, 0.936, 21.392], [7.632, 6.186, 23.405], [4.822, 9.687, 23.35], [9.368, 6.072, 14.671], [4.892, 4.362, 19.27], [8.776, 0.936, 22.974], [1.064, 1.17, 17.776], [4.822, 6.183, 23.346], [8.781, 7.935, 22.976], [2.064, 7.935, 21.586], [3.527, 4.434, 22.976], [7.628, 2.688, 23.403], [7.312, 7.934, 21.588], [6.191, 2.687, 21.876], [7.63, 9.684, 23.403], [10.003, 1.068, 19.196], [2.666, 6.569, 16.388], [6.192, 9.685, 21.877], [5.985, 6.209, 19.726], [8.862, 5.916, 19.314], [0.942, 2.686, 21.873], [3.398, 4.293, 13.254], [8.779, 4.436, 22.976], [2.056, 0.935, 21.586], [2.245, 2.828, 17.167], [0.944, 6.187, 21.876], [0.715, 2.707, 19.819], [4.761, 7.841, 19.213], [4.786, 7.941, 21.395], [4.818, 2.685, 23.345], [6.797, 7.602, 14.929], [9.148, 4.452, 17.037], [3.728, 2.796, 18.566], [3.513, 3.956, 15.918], [1.888, 6.347, 13.868], [7.435, 2.676, 17.321], [9.04, 1.078, 17.215], [2.879, 8.26, 18.792], [10.311, 3.632, 14.828], [2.339, 5.383, 12.312], [7.397, 6.055, 18.23], [6.318, 4.47, 17.868], [1.409, 1.972, 12.533], [8.776, 2.782, 19.043], [8.124, 9.689, 11.936], [4.689, 1.4, 15.65], [6.939, 0.687, 13.062], [7.162, 9.558, 18.074], [4.33, 9.819, 15.843], [3.564, 0.145, 18.06], [3.652, 5.907, 18.996], [10.638, 6.632, 13.481]]}, "run_times": ["melt and quench of 2 cells with the learned potential PET-MAD, 64 runs (166 atoms): 2,570 to 5,156 s each on 4 vCPUs (AMD EPYC, Intel Xeon).", "r²SCAN relaxation, 128 runs (166 atoms): 388 to 4,850 s each on 16 vCPUs (AMD EPYC, Intel Xeon).", "HSE06 single point, 4 runs (166 atoms): 879 to 1,239 s each on 16 vCPUs (AMD EPYC, Intel Xeon)."]}